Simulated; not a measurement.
{"formula": "Cs2Te3", "space_group": "Cmc2_1", "property": "orbital make-up of the electronic states", "method": {"name": "r²SCAN+rVV10, with Löwdin's projections of the states", "program": "our DFT code", "known_error": "In our tests on 61 crystals, our DFT code and VASP agreed within 0.05 eV on a centre and 1 point on a share nine times in ten, but another choice of orbitals often changes a share by 10 to 60% of itself, and typically moves a centre by 0.1 eV, or by 0.3 for an early metal's d and 0.7 for a metal's p."}, "notes": ["Our DFT code projects the states on free atoms' orbitals, made orthogonal by Löwdin's method, and our own script averages over energy, so counts and shares are approximate.", "A shell's centre is the mean energy of the middle 80% of its filled states, over all its element's atoms, and its marks are the means around their 10% and 90% points. Its count includes its share of the bonds, so a formally empty shell has one too.", "Energies are from the valence-band top, and states are counted down to −17 eV. A shell may have gaps between its marks, so its centre is a mean and needn't be a level. Weight in a distant band can pull a mark far out, and the centre too.", "The shares of the highest filled and the lowest empty state are means over any states that are degenerate with them. Those within 0.3 eV can differ, since a flatter band nearby can outweigh that state.", "The rest of the states lies in shells that aren't named, such as most elements' outer s, or in no orbital, as between the atoms. Most metals' empty p shells aren't projected on, so their neighbours' counts and shares take in part of that weight.", "The empty d shell of Cs isn't projected on, so the other atoms' shares take in part of that weight.", "These states are calculated without spin–orbit coupling, which would split Cs 5p and Te 5p.", "The remaining notes are on the crystal's structure and ground state.", "Without spin–orbit coupling, a narrow gap in r²SCAN+rVV10 of a compound of Sb, Te, Hg or Tl can be too wide as well as too narrow."], "values": {"filled_shells": {"Cs 5p": {"electrons_per_atom": 6.0, "centre_eV": -8.4, "lower_mark_eV": -8.7, "upper_mark_eV": -8.2}, "Te 5s": {"electrons_per_atom": 1.9, "centre_eV": -10.35, "lower_mark_eV": -12.2, "upper_mark_eV": -7.5}, "Te 5p": {"electrons_per_atom": 4.5, "centre_eV": -1.71, "lower_mark_eV": -4.6, "upper_mark_eV": -0.3}}, "shares_within_0.3_eV_of_the_valence_band_top_percent": {"Te 5p": 94, "Te 5s": 1, "the rest": 5}, "shares_within_0.3_eV_of_the_conduction_band_bottom_percent": {"Te 5p": 83, "Te 5s": 10, "the rest": 8}, "shares_of_the_highest_filled_state_percent": {"Te 5p": 96, "the rest": 3}, "shares_of_the_lowest_empty_state_percent": {"Te 5p": 81, "Te 5s": 10, "the rest": 9}}, "structure": {"cell": {"a": 8.581, "b": 12.132, "c": 8.567}, "sites": [["Cs", "4a", 0, 0.0802, 0], ["Cs", "4a", 0, 0.4095, 0.2168], ["Te", "4a", 0, 0.2808, 0.6539], ["Te", "8b", 0.2495, 0.3326, 0.8516]], "relaxed_in": "r²SCAN+rVV10", "starting_structure": "a calculated one from the Materials Project"}, "ground_state": {"method": "r²SCAN+rVV10", "program": "our DFT code", "energy_above_hull_meV_per_atom": 0, "magnetic_order": "none"}, "notes_on_the_results": {"notes": ["The highest energy at which Cs 5p holds most of the states is −7.99 eV, and the next band begins 3.95 eV above that."]}, "run_times": {"this_property": ["Our DFT code, r²SCAN+rVV10 single point with density of states (10 atoms, 4×4×4 k-mesh, 448-point k-mesh for the density of states): 42 s on 16 vCPUs (AMD EPYC)."]}}